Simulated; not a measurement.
{"formula": "CeNi2Al3", "space_group": "P6/mmm", "property": "sound speeds, the Debye temperature, and rough estimates of the thermal conductivity", "method": {"name": "Christoffel's equation for sound, starting from the crystal as relaxed in LAK", "program": "VASP 6.6.1", "in_general": "The elastic constants, from strained cells in the ground state's own method, give the speeds and the Debye temperature. Cahill's model gives the conductivity of a glass, and Slack's formula a rough one for the crystal, with no scattering calculated and the anharmonicity guessed from Poisson's ratio. In our test on 51 measured crystals, with r²SCAN's elastic constants, Slack's was typically off by a factor of 2.6, either way. The ground state's own program gives the stresses. Our own scripts fit the elastic constants to them, and apply the published formulas."}, "structure": {"cell": {"a": 5.343, "c": 4.082}, "sites": [["Ce", "1a", 0, 0, 0], ["Ni", "2c", "1/3", "2/3", 0], ["Al", "3g", 0.5, 0, 0.5]], "relaxed_in": "LAK", "starting_structure": "a calculated one from the Materials Project"}, "values": {"longitudinal_sound_speed_of_a_polycrystal_in_km/s": null, "shear_sound_speed_of_a_polycrystal_in_km/s": null, "Debye_mean_of_the_sound_speeds_in_km/s": null, "highest_sound_speed_in_any_direction_in_km/s": null, "lowest_sound_speed_in_any_direction_in_km/s": null, "acoustic_impedance_of_a_polycrystal_in_MRayl": null, "Debye_temperature_from_the_elastic_constants_in_K": null, "least_lattice_thermal_conductivity_at_300_K_by_Cahill's_model_in_W/(m_K)": null, "lattice_thermal_conductivity_at_300_K_by_Slack's_formula_in_W/(m_K)": null}, "notes_on_the_results": {"notes": ["Sound, from the elastic constants by VASP's LAK: not settled, since a strained cell's calculation failed."]}, "run_times": {"this_calculation": ["The learned potential PET-OMat, finite-difference Hessian to precondition DFT's relaxation, 2 runs (12 atoms): 11 s each on 4 vCPUs (AMD EPYC).", "VASP, LAK relaxation in a fixed cell for the elastic constants (12 atoms, 11×11×11 k-mesh, spin-polarised, 4 steps): 3.9 h on 32 vCPUs (Intel Xeon).", "VASP, LAK relaxation in a fixed cell for the elastic constants, unfinished (12 atoms, 11×11×11 k-mesh, spin-polarised): 5.0 h on 32 vCPUs (AMD EPYC).", "Together these used 284 vCPU-hours."]}}